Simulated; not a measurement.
{"formula": "Hf3TaRh2", "space_group": "P4/mmm", "property": "electric field gradients and quadrupole couplings", "method": {"name": "r²SCAN", "program": "dft", "known_error": "In our tests on 74 crystals, 83 quadrupole couplings of various elements lay typically 10% from the measured ones, and within 25% four times in five, though small ones can be far off."}, "notes": ["The gradients are for atoms at rest. Vzz is the tensor's principal value of largest size. A coupling is the size of eQVzz/h, for the isotope's tabulated quadrupole moment Q (Stone, IAEA, INDC(NDS)-0833, 2021). A site's number counts its element's sites in the structure's order.", "Spin–orbit coupling is left out, which can move the gradients at and beside Hf and Ta. In our tests it moved some heavy elements' by next to nothing, and Bi's in Bi₂Se₃ by over half."], "caution": "Some of these results are doubtful; see the notes after them.", "structure": {"cell": {"a": 3.273, "c": 10.097}, "sites": [["Hf", "1a", 0, 0, 0], ["Hf", "2g", 0, 0, 0.3202], ["Ta", "1d", 0.5, 0.5, 0.5], ["Rh", "2h", 0.5, 0.5, 0.1532]], "relaxed_in": "r²SCAN", "starting_structure": "a calculated one from the Alexandria database"}, "values": {"sites": {"Hf1": {"Vzz_1e21_V_per_m2": 6.93, "asymmetry": 0.0, "Vzz_axis": "along c", "isotope": "177Hf", "quadrupole_coupling_size_MHz": 565, "highest_NQR_line_MHz": 121}, "Hf2": {"Vzz_1e21_V_per_m2": 2.56, "asymmetry": 0.0, "Vzz_axis": "along c", "isotope": "177Hf", "quadrupole_coupling_size_MHz": 209, "highest_NQR_line_MHz": 44.7}, "Ta": {"Vzz_1e21_V_per_m2": 28.3, "asymmetry": 0.0, "isotope": "181Ta", "quadrupole_coupling_size_MHz": 2172, "highest_NQR_line_MHz": 465}, "Rh": {"Vzz_1e21_V_per_m2": -5.38, "asymmetry": 0.0}}}, "ground_state": {"method": "r²SCAN", "program": "dft", "energy_above_hull_meV_per_atom": 30, "magnetic_order": "none"}, "notes_on_the_results": {"notes": ["At Ta and Rh, a coarser mesh of k-points may change the gradient by up to a quarter, or by 0.04 × 10²¹ V/m² where it is small."]}, "run_times": {"this_property": ["r²SCAN single point with electric field gradients (6 atoms, 3,610 k-points): 17 s on 16 vCPUs (AMD EPYC).", "r²SCAN single point with electric field gradients (6 atoms, 1,800 k-points): 26 s on 4 vCPUs (AMD EPYC).", "Together these used 6.3 vCPU-minutes."]}}